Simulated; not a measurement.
{"formula": "La8Ir3PtAu4", "space_group": "R-3m", "property": "orbital make-up of the electronic states", "method": {"name": "r²SCAN, with Löwdin's projections of the states", "program": "our DFT code", "known_error": "In our tests on 61 crystals, our DFT code and VASP agreed within 0.05 eV on a centre and 1 point on a share nine times in ten, but another choice of orbitals often changes a share by 10 to 60% of itself, and typically moves a centre by 0.1 eV, or by 0.3 for an early metal's d and 0.7 for a metal's p."}, "notes": ["Our DFT code projects the states on free atoms' orbitals, made orthogonal by Löwdin's method, and our own script averages over energy, so counts and shares are approximate.", "A shell's centre is the mean energy of the middle 80% of its filled states, over all its element's atoms, and its marks are the means around their 10% and 90% points. Its count includes its share of the bonds, so a formally empty shell has one too.", "Energies are from the Fermi level, and states are counted down to −12 eV, or −17 for La 5d. A shell may have gaps between its marks, so its centre is a mean and needn't be a level. Weight in a distant band can pull a mark far out, and the centre too.", "Densities of states are of both spins, and are converged to about 5%, except beside narrow peaks and in dips. Those at the Fermi level are averaged over about 0.1 eV, so beside a steep edge they take in its tail.", "The rest of the states lies in shells that aren't named, such as most elements' outer s, or in no orbital, as between the atoms. Most metals' empty p shells aren't projected on, so their neighbours' counts and shares take in part of that weight.", "The d shell of La is wide enough to take in part of the neighbours' states, so its weight in the filled states and at the Fermi level can be too high.", "The f shell of La is empty in the free atom, so its count is mixed in from other states, and its weight in the filled states and at the Fermi level depends much on the projection.", "These states are calculated without spin–orbit coupling, which would split Au 5d, Ir 5d and Pt 5d."], "structure": {"cell": {"a": 8.506, "c": 21.552}, "sites": [["La", "6c", 0, 0, 0.2399], ["La", "18h", 0.1632, 0.8368, 0.0929], ["Ir", "9d", 0.5, 0, 0.5], ["Pt", "3b", 0, 0, 0.5], ["Au", "3a", 0, 0, 0], ["Au", "9e", 0.5, 0, 0]], "relaxed_in": "r²SCAN", "starting_structure": "a calculated one from the Alexandria database"}, "values": {"filled_shells": {"La 5d": {"electrons_per_atom": 2.1, "centre_eV": -2.63, "lower_mark_eV": -4.9, "upper_mark_eV": -0.4}, "La 4f": {"electrons_per_atom": 0.2, "centre_eV": -2.33, "lower_mark_eV": -4.2, "upper_mark_eV": -0.4}, "Ir 5d": {"electrons_per_atom": 8.1, "centre_eV": -2.54, "lower_mark_eV": -3.2, "upper_mark_eV": -2.1}, "Pt 5d": {"electrons_per_atom": 8.9, "centre_eV": -3.67, "lower_mark_eV": -4.0, "upper_mark_eV": -3.0}, "Au 5d": {"electrons_per_atom": 9.6, "centre_eV": -4.98, "lower_mark_eV": -5.3, "upper_mark_eV": -4.5}}, "states_at_the_fermi_level_per_eV_per_atom": 0.54, "mean_states_per_eV_per_atom_in_ranges_from_the_fermi_level": {"−1.5 to 0 eV": 0.37, "−0.3 to 0 eV": 0.42, "0 to 0.3 eV": 0.59, "0 to 1.5 eV": 1.08}, "shares_at_the_fermi_level_percent": {"La 5d": 54, "La 4f": 7, "Ir 5d": 3, "Au 5d": 1, "Pt 5d": 1, "the rest": 34}, "states_at_the_fermi_level_per_eV_per_atom_of_its_element": {"La 5d": 0.58, "La 4f": 0.072, "Ir 5d": 0.088, "Pt 5d": 0.054, "Au 5d": 0.029}}, "ground_state": {"method": "r²SCAN", "program": "our DFT code", "energy_above_hull_meV_per_atom": 33, "magnetic_order": "none"}, "notes_on_the_results": {"notes": ["Within 1.5 eV of the Fermi level the density of states, per eV and atom and averaged over about 0.1 eV, is highest (2.00) at +1.00 eV. Within 1.5 eV of the Fermi level it is lowest (0.080) at the lower end of that range."]}, "run_times": {"this_property": ["Our DFT code, r²SCAN single point with density of states (16 atoms, 5×5×5 k-mesh, 10×10×10 k-mesh for the density of states): 53 s on 16 vCPUs (AMD EPYC)."]}}